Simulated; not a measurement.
{"formula": "Sr2NbVO6", "space_group": "I4/m", "property": "relaxed structure and formation energy", "method": {"name": "r²SCAN+U (U = 1 eV on V)", "program": "dft", "known_error": "On oxides and halides with a U in our tests, it missed measured formation enthalpies by 0.03 eV per atom and volumes by 1% on average. Its competing phases and elements may have used any of our builds. Put on one zero, their energies agreed within 0.13 meV per atom in nine of ten, but about one magnetic run in fifty ended in another state."}, "notes": ["A learned potential took the relaxation's first steps, and DFT finished it. No distortion of lower symmetry was looked for, except any that an order of spins or orbitals brings, so the crystal may be unstable against one.", "The hull is built from a list of measured and predicted phases of these elements, in the same method. Most of those were relaxed by a learned potential and then loosely by DFT, which in a few left the potential's cell as it was.", "The energies of the metals with a U, and of O₂, F₂ and Cl₂, each have a shift that is fitted to measured formation enthalpies.", "A label such as O1 counts that element's sites, in the structure's order.", "The formation energy is relative to fcc Sr (ferromagnetic in r²SCAN, unlike the real metal; the moments lower that metal by about 8 meV per Sr atom), bcc Nb, V's fitted energy and O₂'s fitted energy.", "Its gap is called direct or indirect in the zone of the magnetic cell, which is twice as large as the crystal's primitive cell and folds its bands.", "In our tests on oxides, the gap in r²SCAN with a U missed measured ones by 0.5 eV on average, and was about as often too wide as too narrow.", "r²SCAN+U can choose the wrong magnetic order, or give one to a crystal that really has none.", "With a U, an order of the d orbitals can distort a crystal far more than it really does."], "caution": "Some of these results are doubtful; see the notes after them.", "values": {"formation_energy_eV_per_atom": -3.176, "energy_above_hull_meV_per_atom": 0, "band_gap_eV": 0.53, "gap_is_direct": false, "least_direct_gap_eV": 0.63, "density_g_per_cm3": 5.54, "volume_Å3_per_atom": 12.43, "magnetic_order": "antiferromagnetic", "kind_of_order_is_decided_in_this_method": true, "net_moment_μB_per_formula_unit": 0.0, "dimensions_of_bonding": 3, "is_polar": false, "nearest_neighbours_Å": {"Nb–O": 1.98, "V–O": 1.98, "Sr–O": 2.63}, "neighbours": {"Sr": "12 O (4 at 2.63, 4 at 2.77 and 4 at 3.02 Å) [SrO₁₂ cuboctahedron]", "Nb": "6 O (2 at 1.98 and 4 at 1.99 Å) [NbO₆ octahedron]", "V": "6 O (4 at 1.98 and 2 at 2.06 Å) [VO₆ octahedron]", "O1": "1 Nb at 1.98 Å, 1 V at 2.06 Å (Nb–O–V 180°) and 4 Sr at 2.77 Å", "O2": "1 V at 1.98 Å, 1 Nb at 1.99 Å (V–O–Nb 164°) and 4 Sr (2 at 2.63 and 2 at 3.02 Å)"}, "shortest_distances_of_other_pairs_Å": {"Sr–Nb": 3.43, "Sr–V": 3.43, "Sr–Sr": 3.92, "Nb–V": 3.92}, "lowest_mixture_of_other_formulas": [{"formula": "Sr5Nb4O15", "space_group": "P-3c1", "share_of_atoms": 0.533, "formation_energy_eV_per_atom": -3.308, "structure_is_from": "the Materials Project"}, {"formula": "SrV2O4", "space_group": "Pmmn", "share_of_atoms": 0.311, "formation_energy_eV_per_atom": -2.745, "structure_is_by_analogy": true}, {"formula": "Sr4NbVO8", "space_group": "Cmmm", "share_of_atoms": 0.156, "formation_energy_eV_per_atom": -3.152, "structure_is_by_analogy": true}], "energy_above_that_mixture_meV_per_atom": -67}, "structure": {"cell": {"a": 5.546, "c": 8.082}, "sites": [["Sr", "4d", 0, 0.5, 0.25], ["Nb", "2a", 0, 0, 0], ["V", "2b", 0, 0, 0.5], ["O", "4e", 0, 0, 0.2454], ["O", "8h", 0.2149, 0.2863, 0]], "relaxed_in": "r²SCAN+U (U = 1 eV on V)", "before_relaxation": {"source": "a calculated one from the Open Quantum Materials Database", "space_group": "Fm-3m", "cell": {"a": 7.976}, "sites": [["Sr", "8c", 0.25, 0.25, 0.25], ["Nb", "4a", 0, 0, 0], ["V", "4b", 0.5, 0.5, 0.5], ["O", "24e", 0.2504, 0, 0]]}}, "notes_on_the_results": {"notes": ["The crystal's relaxation began in space group Fm-3m with 10 atoms in the primitive cell, and didn't keep that symmetry.", "Through its 12 O, Sr shares faces with 6 Sr, 4 Nb and 4 V, and corners with 12 Sr. Through its 6 O, Nb shares faces with 8 Sr, and corners with 6 V. Through its 6 O, V shares faces with 8 Sr, and corners with 6 Nb.", "Another structure of this formula, one from Alexandria in space group P2_1/c, is level with the crystal, and has nearly the same volume.", "Occupations of the d shells' natural orbitals, out of 1 for each spin, with U = 1 eV on V: V, majority 0.96 × 2, 0.28, 0.22, 0.15 and minority 0.23, 0.20, 0.12, 0.09 × 2.", "The electrons with a U may settle in several states, and this is the lowest that a search found in this cell. The orbitals with a U have less symmetry than the starting structure, and the atoms were free to follow."]}, "run_times": {"relaxation_and_ground_state": ["The learned potential PET-OMat, first guess at the structure, which DFT may not use (10 atoms): 8 s on 4 vCPUs (AMD EPYC).", "r²SCAN+U single point, 2 runs (10 atoms, 4×4×4 k-mesh, spin-polarised): 9 to 18 s each on 4 vCPUs (AMD EPYC).", "r²SCAN+U search for the lowest filling of the orbitals, 4 runs (spin-polarised, light settings): from 20 s (20 atoms, 12 k-points) to 1.8 min (10 atoms, 3×3×3 k-mesh) on 4 vCPUs (AMD EPYC), summing to 3.7 min.", "r²SCAN+U single point, 17 runs: from 9 s (10 atoms, 5×5×5 k-mesh, light settings) to 28 s (10 atoms, 4×4×4 k-mesh, spin-polarised) on 4 vCPUs (AMD EPYC), summing to 4.4 min.", "r²SCAN+U single point, 12 runs (spin-polarised): from 8 s (10 atoms, 240 k-points, light settings) to 44 s (40 atoms, 60 k-points, light settings) on 16 vCPUs (AMD EPYC), summing to 3.2 min.", "r²SCAN+U relaxation, 11 runs: from 10 s (10 atoms, 144 k-points, 7 steps) to 59 s (20 atoms, 72 k-points, spin-polarised, 9 steps) on 16 vCPUs (AMD EPYC), summing to 6.3 min.", "r²SCAN+U single point with band energies, 2 runs (20 atoms, 150 k-points, spin-polarised): 30 s (bands at 74 k-points) and 43 s (bands at 275 k-points) on 16 vCPUs (AMD EPYC).", "Together these used 3.4 vCPU-hours."]}}